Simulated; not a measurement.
{"formula": "Sn4GeTe4Se", "space_group": "R3m", "property": "orbital make-up of the electronic states", "method": {"name": "r²SCAN+rVV10, with Löwdin's projections of the states", "program": "our DFT code", "known_error": "In our tests on 61 crystals, our DFT code and VASP agreed within 0.05 eV on a centre and 1 point on a share nine times in ten, but another choice of orbitals often changes a share by 10 to 60% of itself, and typically moves a centre by 0.1 eV, or by 0.3 for an early metal's d and 0.7 for a metal's p."}, "notes": ["Our DFT code projects the states on free atoms' orbitals, made orthogonal by Löwdin's method, and our own script averages over energy, so counts and shares are approximate.", "A shell's centre is the mean energy of the middle 80% of its filled states, over all its element's atoms, and its marks are the means around their 10% and 90% points. Its count includes its share of the bonds, so a formally empty shell has one too.", "Energies are from the valence-band top, and states are counted down to −17 eV. A shell may have gaps between its marks, so its centre is a mean and needn't be a level. Weight in a distant band can pull a mark far out, and the centre too.", "The shares of the highest filled and the lowest empty state are means over any states that are degenerate with them. Those within 0.3 eV can differ, since a flatter band nearby can outweigh that state.", "The rest of the states lies in shells that aren't named, such as most elements' outer s, or in no orbital, as between the atoms.", "These states are calculated without spin–orbit coupling, which would split Se 4p, Sn 5p and Te 5p, and could mix or swap the make-up of the band edges.", "The remaining notes are on the crystal's structure and ground state.", "The ground state's two gaps alone don't show whether spin–orbit coupling has inverted the bands.", "With spin–orbit coupling a gap in r²SCAN+rVV10 is usually too narrow, unless the bands are inverted, so it needn't be nearer the real one than the gap without."], "caution": "The crystal's structure or ground state is in some doubt; see the notes after the results.", "values": {"filled_shells": {"Sn 5s": {"electrons_per_atom": 1.9, "centre_eV": -6.53, "lower_mark_eV": -9.6, "upper_mark_eV": -1.3}, "Sn 5p": {"electrons_per_atom": 2.0, "centre_eV": null, "lower_mark_eV": null, "upper_mark_eV": -1.5}, "Ge 4s": {"electrons_per_atom": 1.9, "centre_eV": -7.69, "lower_mark_eV": -10.7, "upper_mark_eV": -1.9}, "Ge 4p": {"electrons_per_atom": 2.1, "centre_eV": null, "lower_mark_eV": null, "upper_mark_eV": -1.4}, "Te 5s": {"electrons_per_atom": 1.8, "centre_eV": -11.77, "lower_mark_eV": -12.7, "upper_mark_eV": -7.6}, "Te 5p": {"electrons_per_atom": 4.3, "centre_eV": -3.3, "lower_mark_eV": -6.9, "upper_mark_eV": -1.2}, "Se 4p": {"electrons_per_atom": 4.4, "centre_eV": -3.5, "lower_mark_eV": -6.9, "upper_mark_eV": -1.4}}, "shares_within_0.3_eV_of_the_valence_band_top_percent": {"Te 5p": 41, "Sn 5s": 23, "Sn 5p": 21, "Ge 4p": 4, "Te 5s": 4, "Se 4p": 3, "Ge 4s": 1, "the rest": 3}, "shares_within_0.3_eV_of_the_conduction_band_bottom_percent": {"Sn 5p": 51, "Ge 4p": 20, "Te 5s": 11, "Te 5p": 7, "Sn 5s": 2, "Se 4p": 2, "the rest": 7}, "shares_of_the_highest_filled_state_percent": {"Te 5p": 31, "Sn 5p": 29, "Sn 5s": 21, "Te 5s": 13, "Ge 4s": 1, "Ge 4p": 1, "Se 4p": 1, "the rest": 4}, "shares_of_the_lowest_empty_state_percent": {"Sn 5p": 58, "Te 5s": 16, "Ge 4p": 13, "Te 5p": 3, "Sn 5s": 2, "Se 4p": 1, "the rest": 7}}, "structure": {"cell": {"a": 4.357, "c": 54.724}, "sites": [["Sn", "3a", 0, 0, 0], ["Sn", "3a", 0, 0, 0.1933], ["Sn", "3a", 0, 0, 0.4033], ["Sn", "3a", 0, 0, 0.5966], ["Ge", "3a", 0, 0, 0.8021], ["Te", "3a", 0, 0, 0.1089], ["Te", "3a", 0, 0, 0.3023], ["Te", "3a", 0, 0, 0.7056], ["Te", "3a", 0, 0, 0.899], ["Se", "3a", 0, 0, 0.501]], "relaxed_in": "r²SCAN+rVV10", "starting_structure": "a calculated one from the Materials Project"}, "ground_state": {"method": "r²SCAN+rVV10", "program": "our DFT code", "energy_above_hull_meV_per_atom": 28, "magnetic_order": "none"}, "notes_on_the_results": {"notes": ["Part of Sn 5p lies far down, among the s bands, which pull its lower mark down to −11.2 eV, and can pull its centre too, which comes out at −4.17 eV, so neither is given as a value.", "Part of Ge 4p lies far down, among the s bands, which pull its lower mark down to −10.6 eV, and can pull its centre too, which comes out at −4.00 eV, so neither is given as a value.", "The remaining notes are on the crystal's structure and ground state.", "In r²SCAN+rVV10, a gap as narrow as this crystal's is often half the real one, or less."]}, "run_times": {"this_property": ["Our DFT code, r²SCAN+rVV10 single point with density of states (10 atoms, 8×8×8 k-mesh, 15×15×15 k-mesh for the density of states): 99 s on 16 vCPUs (AMD EPYC)."]}}